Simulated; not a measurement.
{"formula": "Li4VCl6F", "space_group": "R3m", "property": "magnetic ground state among collinear orders", "method": {"name": "r²SCAN+U (U = 1 eV on V)", "program": "dft", "known_error": "On oxides and halides with a U in our tests, it told rightly whether a magnet has a net moment or is an antiferromagnet in 158 of 184, missed measured ordered moments by 0.3 μB on average, and gave an order to 10 of 11 that really have none. Its competing phases and elements may have used any of our builds. Put on one zero, their energies agreed within 0.13 meV per atom in nine of ten, but about one magnetic run in fifty ended in another state."}, "notes": ["The moments are spins alone, and a site's is that within a sphere whose radius is about 0.4 of its atom's shortest bond.", "In our tests on five chlorides and bromides, the gap in r²SCAN with a U was up to 1.5 eV too narrow. We have tested no fluoride, whose gap may be several eV too narrow.", "With a U, an order of the d orbitals can distort a crystal far more than it really does."], "caution": "Some of these results are doubtful; see the notes after them.", "values": {"magnetic_order": "ferromagnetic", "kind_of_order_is_decided_in_this_method": false, "net_moment_μB_per_formula_unit": 2.0, "magnetisation_T": 0.09, "site_moments_μB": {"V": 1.76}, "list_of_orders": [{"order": "spins opposed in 1/3 of the V–V pairs at 7.13 Å", "energy_meV_per_magnetic_atom": -0.1}, {"order": "spins opposed in 2/3 of the V–V pairs at 7.13 Å", "energy_meV_per_magnetic_atom": -0.1}, {"order": "parallel spins", "energy_meV_per_magnetic_atom": 0}, {"order": "spins opposed in all of the V–V pairs at 7.13 Å", "energy_meV_per_magnetic_atom": 0.0}]}, "structure": {"cell": {"a": 7.162, "c": 17.442}, "sites": [["Li", "3a", 0, 0, 0], ["Li", "9b", 0.1424, 0.8576, 0.8571], ["V", "3a", 0, 0, 0.6416], ["Cl", "9b", 0.1581, 0.8419, 0.7214], ["Cl", "9b", 0.1748, 0.8252, 0.2304], ["F", "3a", 0, 0, 0.8926]], "relaxed_in": "r²SCAN+U (U = 1 eV on V)", "starting_structure": "a calculated one, made by putting other elements into a structure from the Materials Project or the Crystallography Open Database and relaxing it with the learned potential PET-OMat"}, "ground_state": {"method": "r²SCAN+U", "program": "dft", "energy_above_hull_meV_per_atom": 47}, "notes_on_the_results": {"notes": ["By their coarse meshes of k-points, the list's energies can be several meV off.", "The crystal's structure is within 0.1 Å of space group F-43m.", "The crystal's relaxation began in space group F-43m with 12 atoms in the primitive cell, and didn't keep that symmetry.", "The magnetic order is undecided, since the lowest states are too close to rank with confidence. One of them has opposed spins and no net moment, and the values are for another. The spins lie 7.1 Å or more apart and hardly couple, so they would be paramagnetic at all but the lowest temperatures.", "No state is clearly lower than this one, of those found from five collinear starts. The list's distances and energies, per V, are from rougher runs with fewer k-points, on the structure relaxed from parallel spins. With the full k-points, and relaxed only where that promised a gain, the best other state lies 0.1 meV per V lower. That is so slight that parallel spins are shown by convention. The gap depends on the order: in r²SCAN+U and on the same k-points, another state, with opposed spins and no net moment, has a gap that is 0.13 eV wider. The list leaves out the state without moments, which lies at +2060.", "The electrons with a U may settle in several states, and this is the lowest that a search found in this cell. The orbitals with a U have less symmetry than the starting structure, and the atoms were free to follow. A run that starts from free atoms' orbitals, with high parallel spins, ends instead in a metal. That lies 39 meV per atom above the lowest state that a search of the orbitals finds, with both on a starting guess that a learned potential had relaxed and DFT hadn't."]}}